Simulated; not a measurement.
{"formula": "TiNiRhGe", "space_group": "I-4m2", "property": "orbital make-up of the electronic states", "method": {"name": "r²SCAN, with Löwdin's projections of the states", "program": "our DFT code", "known_error": "In our tests on 61 crystals, our DFT code and VASP agreed within 0.05 eV on a centre and 1 point on a share nine times in ten, but another choice of orbitals often changes a share by 10 to 60% of itself, and typically moves a centre by 0.1 eV, or by 0.3 for an early metal's d and 0.7 for a metal's p."}, "notes": ["Our DFT code projects the states on free atoms' orbitals, made orthogonal by Löwdin's method, and our own script averages over energy, so counts and shares are approximate.", "A shell's centre is the mean energy of the middle 80% of its filled states, over all its element's atoms, and its marks are the means around their 10% and 90% points. Its count includes its share of the bonds, so a formally empty shell has one too.", "Energies are from the Fermi level, and states are counted down to −12 eV, or −17 for Ti 3d, Ge 4s and Ge 4p. A shell may have gaps between its marks, so its centre is a mean and needn't be a level. Weight in a distant band can pull a mark far out, and the centre too.", "Densities of states are of both spins, and are converged to about 5%, except beside narrow peaks and in dips. Those at the Fermi level are averaged over about 0.1 eV, so beside a steep edge they take in its tail.", "The rest of the states lies in shells that aren't named, such as most elements' outer s, or in no orbital, as between the atoms. Most metals' empty p shells aren't projected on, so their neighbours' counts and shares take in part of that weight.", "The remaining notes are on the crystal's structure and ground state.", "r²SCAN can give a metal moments that are too large, or that the real one lacks, and can choose the wrong order."], "values": {"filled_shells": {"Ti 3d": {"electrons_per_atom": 2.9, "centre_eV": -2.61, "lower_mark_eV": -5.7, "upper_mark_eV": -0.4}, "Ni 3d": {"electrons_per_atom": 8.8, "centre_eV": -2.39, "lower_mark_eV": -4.1, "upper_mark_eV": -1.2}, "Rh 4d": {"electrons_per_atom": 8.4, "centre_eV": -3.34, "lower_mark_eV": -5.3, "upper_mark_eV": -1.4}, "Ge 4s": {"electrons_per_atom": 1.4, "centre_eV": -10.02, "lower_mark_eV": -11.0, "upper_mark_eV": -5.1}, "Ge 4p": {"electrons_per_atom": 3.2, "centre_eV": -4.32, "lower_mark_eV": -6.4, "upper_mark_eV": -1.0}}, "states_at_the_fermi_level_per_eV_per_atom": 0.15, "mean_states_per_eV_per_atom_in_ranges_from_the_fermi_level": {"−1.5 to 0 eV": 0.57, "−0.3 to 0 eV": 0.47, "0 to 0.3 eV": 0.084, "0 to 1.5 eV": 0.75}, "shares_at_the_fermi_level_percent": {"Ti 3d": 41, "Ni 3d": 26, "Rh 4d": 14, "Ge 4p": 12, "the rest": 7}, "states_at_the_fermi_level_per_eV_per_atom_of_its_element": {"Ti 3d": 0.24, "Ni 3d": 0.15, "Rh 4d": 0.084, "Ge 4s": 0.002, "Ge 4p": 0.07}}, "structure": {"cell": {"a": 3.907, "c": 7.022}, "sites": [["Ti", "2a", 0, 0, 0], ["Ni", "2c", 0, 0.5, 0.25], ["Rh", "2d", 0, 0.5, 0.75], ["Ge", "2b", 0, 0, 0.5]], "relaxed_in": "r²SCAN", "starting_structure": "a calculated one from the Alexandria database"}, "ground_state": {"method": "r²SCAN", "program": "our DFT code", "energy_above_hull_meV_per_atom": 82, "magnetic_order": "ferromagnetic"}, "notes_on_the_results": {"notes": ["Within 1.5 eV of the Fermi level the density of states, per eV and atom and averaged over about 0.1 eV, is highest (1.44) at +1.20 eV. Within 1.5 eV of the Fermi level it is lowest (0.079) at +0.15 eV."]}, "run_times": {"this_property": ["Our DFT code, r²SCAN single point with density of states (4 atoms, 10×10×10 k-mesh, 19×19×19 k-mesh for the density of states, spin-polarised): 25 s on 16 vCPUs (AMD EPYC)."]}}